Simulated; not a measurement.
{"formula": "C2H7BF4N4O", "space_group": "P2_1/c", "property": "Bader charges", "method": {"name": "r²SCAN+rVV10, with Bader's analysis of the density", "program": "our DFT code", "known_error": "In our tests on over 100 crystals, our DFT code's and VASP's mean charges of an element differed by 0.01 e in the median, and by about 0.3 e at most, in perchlorates, where our DFT code's match a calculation with all the electrons."}, "notes": ["Sites are numbered by element in the order of the structure's list, and are given only where an element's atoms differ by 0.05 e or more.", "A Bader charge is not an oxidation state: in a salt it's usually smaller, and in an alloy it also counts how the atoms share the space.", "Our own script averages the atoms' charges, and gives any maximum of the density on a bond between two like atoms of a non-metal or metalloid to those atoms.", "The remaining notes are on the crystal's structure and ground state.", "In a crystal of molecules, the gap in r²SCAN+rVV10 was typically 35 to 45% narrower than by G₀W₀ in our tests."], "structure": {"cell": {"a": 7.792, "b": 9.296, "c": 9.455, "beta": 106.1}, "sites": [["C", "4e", 0.1279, 0.2128, 0.4887], ["C", "4e", 0.1326, 0.6059, 0.1865], ["H", "4e", 0.0887, 0.1783, 0.2649], ["H", "4e", 0.1259, 0.5627, 0.3963], ["H", "4e", 0.1743, 0.6471, -0.0097], ["H", "4e", 0.322, 0.516, 0.355], ["H", "4e", 0.358, 0.5768, 0.1243], ["H", "4e", 0.3553, 0.2267, 0.4206], ["H", "4e", 0.3715, 0.2148, 0.0979], ["B", "4e", 0.3377, 0.5542, 0.7153], ["O", "4e", 0.0589, 0.2211, 0.5914], ["N", "4e", 0.0366, 0.1588, 0.3512], ["N", "4e", 0.1973, 0.5575, 0.3221], ["N", "4e", 0.2263, 0.6002, 0.0897], ["N", "4e", 0.2949, 0.2461, 0.9983], ["F", "4e", 0.1638, 0.5445, 0.6246], ["F", "4e", 0.3479, 0.647, 0.8319], ["F", "4e", 0.3949, 0.0858, 0.2731], ["F", "4e", 0.4548, 0.5976, 0.6342]], "relaxed_in": "r²SCAN+rVV10", "starting_structure": "a measured one from the Crystallography Open Database"}, "values": {"mean_charges_e": {"C": 1.95, "H": 0.5, "B": 2.52, "O": -1.27, "N": -1.31, "F": -0.86}, "charges_of_unlike_sites_e": {"C1": 2.04, "C2": 1.85}, "mean_basin_volumes_Å3": {"C": 3.9, "H": 2.7, "B": 1.0, "O": 16.1, "N": 14.9, "F": 15.3}}, "ground_state": {"method": "r²SCAN+rVV10", "program": "our DFT code", "energy_above_hull_meV_per_atom": 19, "magnetic_order": "none"}, "run_times": {"this_property": ["Our DFT code, r²SCAN+rVV10 single point with Bader charges (76 atoms, 60 k-points): 76 s on 16 vCPUs (Intel Xeon)."]}}